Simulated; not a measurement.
{"formula": "SmSbO4", "space_group": "P2_1/c", "property": "electric field gradients and quadrupole couplings", "method": {"name": "r²SCAN", "program": "our DFT code", "known_error": "In our tests on 74 crystals, 83 quadrupole couplings of various elements lay typically 10% from the measured ones, and within 25% four times in five, though small ones can be far off."}, "notes": ["The gradients are for atoms at rest. Vzz is the tensor's principal value of largest size. A coupling is the size of eQVzz/h, for the isotope's tabulated quadrupole moment Q (Stone, IAEA, INDC(NDS)-0833, 2021). A site's number counts its element's sites in the structure's order.", "Spin–orbit coupling is left out, which can move the gradients at and beside Sb. In our tests it moved some heavy elements' by next to nothing, and Bi's in Bi₂Se₃ by over half.", "Any hyperfine field from the 4f moments of Sm is left out.", "The remaining notes are on the crystal's structure and ground state.", "Sm is calculated as trivalent, with its 4f electrons held in the core, so their moment and levels are left out. Its PAW file is pslibrary's, regenerated with an added f projector that was set by agreement with VASP.", "Sm's empty 4f level may really lie below the conduction band, and narrow the gap.", "The gap in r²SCAN is usually too narrow, unless a real 4f level lies inside it.", "The ground state's values with spin–orbit coupling are our DFT code's without it, plus the changes that VASP finds in r²SCAN, since our DFT code can't add it with our PAW files that hold 4f electrons in the core."], "caution": "The crystal's structure or ground state is in some doubt; see the notes after the results.", "structure": {"cell": {"a": 7.641, "b": 5.447, "c": 7.596, "beta": 99.67}, "sites": [["Sm", "4e", 0.1478, 0.2251, 0.396], ["Sb", "4e", 0.3368, 0.731, 0.1966], ["O", "4e", 0.1183, 0.5224, 0.1735], ["O", "4e", 0.1742, 0.4996, 0.626], ["O", "4e", 0.3317, 0.6332, 0.9427], ["O", "4e", 0.4373, 0.0909, 0.8013]], "relaxed_in": "r²SCAN", "starting_structure": "a calculated one from the Materials Project"}, "values": {"sites": {"Sm": {"Vzz_1e21_V_per_m2": null}, "Sb": {"Vzz_1e21_V_per_m2": 6.6, "asymmetry": 0.31, "Vzz_axis": "at 88° to its shortest bond (to O)", "isotope": "121Sb", "quadrupole_coupling_size_MHz": 86.7, "highest_NQR_line_MHz": 25.5}, "O1": {"Vzz_1e21_V_per_m2": 7.73, "asymmetry": 0.22, "isotope": "17O", "quadrupole_coupling_size_MHz": 4.79, "highest_NQR_line_MHz": 1.42}, "O2": {"Vzz_1e21_V_per_m2": 8.17, "asymmetry": 0.06, "isotope": "17O", "quadrupole_coupling_size_MHz": 5.06, "highest_NQR_line_MHz": 1.52}, "O3": {"Vzz_1e21_V_per_m2": 11.1, "asymmetry": 0.58, "isotope": "17O", "quadrupole_coupling_size_MHz": 6.85, "highest_NQR_line_MHz": 1.94}, "O4": {"Vzz_1e21_V_per_m2": 11.7, "asymmetry": 0.74, "isotope": "17O", "quadrupole_coupling_size_MHz": 7.23, "highest_NQR_line_MHz": 1.99}}}, "ground_state": {"method": "r²SCAN", "program": "our DFT code", "energy_above_hull_meV_per_atom": 0, "magnetic_order_without_4f_moments": "none"}, "notes_on_the_results": {"notes": ["In 10²¹ V/m², Vzz comes out as +16.6 (asymmetry 0.57) at Sm. That isn't given as a value, since the 4f electrons are frozen as a round shell, which leaves out their own gradient.", "By Löwdin's projections, Sb's p orbital along the axis of Vzz holds 0.58 electrons, and the two across it 0.59 each on average. These counts move charge from anions to cations, so they compare only between sites with like neighbours, and to about 0.03 electron. In our tests an imbalance of under 0.2 electron followed the gradient poorly.", "The remaining notes are on the crystal's structure and ground state.", "Learned potentials relaxed some other structures of this formula and put them higher, and DFT didn't calculate them, so one may still be lower."]}, "run_times": {"this_property": ["Our DFT code, r²SCAN single point with electric field gradients (24 atoms, 120 k-points): 10 s on 16 vCPUs (AMD EPYC).", "Our DFT code, r²SCAN single point (24 atoms, 120 k-points): 15 s on 16 vCPUs (AMD EPYC).", "Together these used 6.7 vCPU-minutes."]}}